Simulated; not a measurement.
{"formula": "KCeAgS3", "space_group": "Cmcm", "property": "band gap", "method": {"name": "HSE06, without phonons or spin–orbit coupling, but for the values that name the coupling", "program": "dft", "known_error": "In our three tests on gaps that end in an empty f level, HSE06 without spin–orbit coupling lay 0 to 1.1 eV above the measured optical gap."}, "notes": ["HSE06's band edges were sought on its k-mesh, at points where the ground state's bands lie at or near their edges, and where its own levels pointed to a narrower gap. So a place that symmetry doesn't fix is usually taken from those bands, and is only rough.", "The change that spin–orbit coupling makes to the gap is from HSE06 made self-consistent with it.", "Coordinates of k are in the reciprocal axes of the conventional cell.", "The remaining notes are on the crystal's structure and ground state.", "r²SCAN leaves the 4f electron of trivalent Ce at the Fermi level, which can make an insulator a metal. A partly filled 4f shell has several states in r²SCAN, and a calculation can end in one that is up to 0.1 eV per atom above the lowest."], "caution": "The crystal's structure or ground state is in some doubt; see the notes after the results.", "values": {"band_gap_eV": 1.93, "gap_type": "indirect", "valence_top_at": "Γ", "conduction_bottom_at": "near k = (0.44, 0, 0)", "least_direct_gap_eV": 2.1, "least_direct_gap_at": "near k = (0.46, 0, 0.24)", "band_gap_with_spin_orbit_eV": 1.81, "conduction_bottom_with_spin_orbit_at": "zone-boundary point k = (0.5, 0.5, 0)", "least_direct_gap_with_spin_orbit_eV": 1.95}, "structure": {"cell": {"a": 4.123, "b": 13.677, "c": 10.521}, "sites": [["K", "4c", 0, 0.2584, 0.25], ["Ag", "4c", 0, 0.543, 0.25], ["Ce", "4a", 0, 0, 0], ["S", "4c", 0, 0.9342, 0.25], ["S", "8f", 0, 0.3708, 0.5439]], "relaxed_in": "r²SCAN+rVV10", "starting_structure": "a guess, made by putting other elements into another crystal's structure, and relaxing or resizing it with learned potentials"}, "ground_state": {"method": "r²SCAN+rVV10", "program": "dft", "energy_above_hull_meV_per_atom": 0, "band_gap_eV": 1.1, "magnetic_order": "none"}, "notes_on_the_results": {"notes": ["The remaining notes are on the crystal's structure and ground state.", "Its Ce comes out tetravalent, with no moment, which is doubtful in a compound without N, O, F or Cl: in our tests Ce was trivalent in all 30 such compounds that had a gap and a measured structure, though most of their formulas ask for that. So the real crystal, if it exists, may have moments on Ce, and then a narrower gap or none, whatever the method's usual error."]}, "run_times": {"this_property": ["HSE06 single point with band energies, 2 runs (12 atoms): 2.5 min (12 k-points, bands at 7 k-points) and 6.4 min (81 k-points, bands at 9 k-points) on 16 vCPUs (Intel Xeon).", "r²SCAN+SOC single point with band energies (12 atoms, 24 k-points, with a search for the band edges over many further k-points): 20 s on 16 vCPUs (Intel Xeon).", "HSE06+SOC single point with band energies (12 atoms, 12 k-points, bands at 3 k-points): 4.8 min on 16 vCPUs (Intel Xeon).", "r²SCAN single point, 2 runs (12 atoms): 16 s (48 k-points) and 29 s (144 k-points) on 4 vCPUs (Intel Xeon).", "r²SCAN single point with band energies, 3 runs (12 atoms, 48 k-points): from 20 s (bands at 19 k-points) to 32 s (bands at 52 k-points) on 4 vCPUs (Intel Xeon), summing to 74 s.", "Together these used 3.9 vCPU-hours."]}}